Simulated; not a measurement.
{"formula": "Os", "space_group": "P6_3/mmc", "property": "the thermal expansion, the Grüneisen parameter, and the volume and bulk modulus when warm", "method": {"name": "quasi-harmonic phonons, starting from the crystal as relaxed in r²SCAN", "program": "The DFT code; the learned potential PET-OMAD; the learned potential PET-MAD; the learned potential PET-OMat", "settings": {"functional": "PBEsol", "axes": false}, "run_in": "PBEsol", "by_quantity": ["bulk modulus: PBEsol, Reuss's bound at 300 K, on the crystal relaxed again in that", "Grüneisen parameter: PBEsol, quasi-harmonic to first order, at 300 K, on the crystal relaxed again in that", "heat capacity: PBEsol, quasi-harmonic to first order, at constant pressure, with the electrons' part, if any, at 300 K, on the crystal relaxed again in that", "linear thermal expansion: PBEsol, quasi-harmonic to first order, at 300 K, on the crystal relaxed again in that; a mean over directions", "mean linear thermal expansion: PBEsol, quasi-harmonic to first order, on the crystal relaxed again in that; a mean over directions"], "in_general": "Phonons at a few wavevectors are calculated with the crystal pulled and pushed, after relaxing it in the chosen functional. Grüneisen's relation gives the expansion, at the volume of 0 K. Further anharmonicity and magnetic disorder are left out. For 50 simple crystals at 300 K, PBEsol and r²SCAN were typically 5–10% off measurement, and one time in ten a quarter off (Adachi, 2009; Corruccini and Gniewek, 1961; others). The DFT code gives the forces and stresses. Our own scripts take the compliance and the phonons by finite differences, and sum over the modes. Learned potentials, on structures that they relaxed, usually guide the choice of wavevectors and swelling.", "caveats": ["Learned potentials only chose its wavevectors and screened its stability.", "This first-order formula was chosen here over the full quasi-harmonic one because it matched measured expansions better, and this crystal may have been among those compared."]}, "structure": {"cell": {"a": 2.738, "c": 4.316}, "sites": [["Os", "2c", "1/3", "2/3", 0.25]], "relaxed_in": "r²SCAN", "starting_structure": "a measured one from the Crystallography Open Database"}, "values": {"mean_linear_thermal_expansion_at_300_K_by_PBEsol_in_10⁻⁶/K": 4.7, "mean_linear_thermal_expansion_from_300_to_1000_K_by_PBEsol_in_10⁻⁶/K": 5.0, "mean_Grüneisen_parameter_at_300_K_by_PBEsol": 2.12, "thermal_pressure_coefficient_at_300_K_by_PBEsol_in_MPa/K": 6.06, "Reuss_bulk_modulus_at_300_K_by_PBEsol_in_GPa": "423.1 (and 431.4 at 0 K without vibrations)", "heat_capacity_at_constant_pressure_at_300_K_by_PBEsol_in_J/(K·mol_of_atoms)": 24.2, "volume_at_300_K_with_vibrations_by_PBEsol_in_Å³_per_atom": "13.96 (and 13.89 without them)", "mean_linear_thermal_expansion_at_300_K_in_the_full_quasi-harmonic_approximation_by_PBEsol_in_10⁻⁶/K": 4.8, "share_of_the_positive_part_of_the_expansion_at_300_K_that_modes_with_a_negative_Grüneisen_parameter_cancel_by_PBEsol_in_%": 0}, "notes_on_the_results": {"notes": ["Thermal expansion, quasi-harmonic to first order, in the DFT code with PBEsol, after relaxing the crystal again in that method, to 13.89 Å³ per atom. The phonons are frozen waves at 4 special wavevectors, in supercells of up to 8 atoms, with the crystal pulled and pushed by up to 0.8%. The wavevectors were chosen by the learned potentials PET-OMAD and PET-MAD, which give 4.9 and 4.5 × 10⁻⁶/K for the mean coefficient, on structures that the potentials relaxed and DFT didn't. In our tests such a set typically missed a denser one's mean coefficient by 1%, and one time in ten by 4%.", "At 300 K the mean linear coefficient is 4.7 × 10⁻⁶/K. The mean coefficient is 3.0 at 100 K, 4.4 at 200 K, 4.9 at 400 K, 4.9 at 500 K, 5.0 at 700 K, 5.1 at 1000 K and 5.2 at 1300 K, and averages 5.0 from 300 to 1000 K. The modes and the stiffness are kept as at 0 K, so a real crystal's coefficient usually rises further when hot.", "At 300 K the coefficient is the mean Grüneisen parameter, 2.12, times the heat capacity, 2.86 J/(K cm³), over three times the bulk modulus, 428.2 GPa by Reuss's bound, all at the volume that zero-point motion gives at 0 K. The first two multiply to the thermal pressure coefficient, by which the pressure rises at fixed volume: 6.06 MPa/K. The full quasi-harmonic approximation, which lets the crystal soften as it swells and here, as a simplification, takes each frequency as a straight line in the strain, gives 4.8 × 10⁻⁶/K, which is no surer.", "The lowest third of the modes, at 127 cm⁻¹ on average, have a Grüneisen parameter of 1.95, and add 1.5 × 10⁻⁶/K to the mean coefficient. For the middle third (176 cm⁻¹) those are 2.06 and 1.5, and for the highest (206 cm⁻¹) 2.39 and 1.7. In our test, a finer set of wavevectors typically moved such a parameter by under 0.1, but by up to 0.4, and a frequency by up to 6%. The electrons add 0.1 × 10⁻⁶/K to the mean coefficient. No mode at these wavevectors has a negative Grüneisen parameter.", "Zero-point motion changes the static crystal's volume by +0.18%, and warming to 300 K by a further +0.29%, which makes 13.96 Å³ per atom. That takes the bulk modulus from the static crystal's 431.4 GPa to 423.1. The heat capacity at 300 K is 24.0 J/(K·mol of atoms) at constant volume, and 24.2 at constant pressure. Of each, 0.4 is the electrons'.", "The calculated modes' frequencies follow, in cm⁻¹ at the volume of 0 K, with each one's Grüneisen parameter under an even pressure in brackets. At q = (0, 0, 1/4), which stands for 6.2% of the zone: 2 × 62 (1.38), 114 (1.91), 2 × 157 (1.43), 200 (2.76). At q = (1/4, 0, 1/4), which stands for 37.5% of the zone: 115 (1.81), 123 (1.62), 176 (2.25), 178 (1.61), 191 (2.10), 219 (2.28). At q = (1/2, 0, 1/4), which stands for 18.8% of the zone: 127 (2.11), 131 (2.56), 161 (2.71), 175 (1.97), 198 (2.58), 205 (2.69). At q = (1/4, 1/4, 1/4), which stands for 37.5% of the zone: 139 (2.04), 161 (2.38), 173 (2.01), 193 (2.37), 207 (2.47), 210 (2.17). Here q is in the reciprocal axes of the conventional cell.", "In DFT the crystal is stable at the wavevectors that were calculated, near the volume that zero-point motion gives it, and hasn't been tested elsewhere. The electrons are smeared by 0.25 eV, which can hide an instability that comes from states near the Fermi level. The crystal is stable throughout the zone in the learned potentials PET-OMAD, PET-MAD and PET-OMat, on structures that the potentials relaxed and DFT didn't. Left out are defects, melting and other changes of phase, and any anharmonicity beyond the modes' shift with strain."], "on_the_method": {"caveats": ["The wavevectors were chosen by the learned potentials PET-OMAD and PET-MAD, which give 4.9 and 4.5 × 10⁻⁶/K for the mean coefficient, on structures that the potentials relaxed and DFT didn't. In our tests such a set typically missed a denser one's mean coefficient by 1%, and one time in ten by 4%.", "For the middle third (176 cm⁻¹) those are 2.06 and 1.5, and for the highest (206 cm⁻¹) 2.39 and 1.7. In our test, a finer set of wavevectors typically moved such a parameter by under 0.1, but by up to 0.4, and a frequency by up to 6%."]}}, "run_times": {"this_calculation": ["PBEsol single point, 21 runs: from 1 s (2 atoms, 486 k-points) to 39 s (8 atoms, 252 k-points) on 4 vCPUs (Intel Xeon), summing to 6.2 min.", "PBEsol relaxation, 2 runs (2 atoms): 11 s (3,888 k-points, 5 steps) and 38 s (9,216 k-points, 4 steps) on 4 vCPUs (Intel Xeon).", "The learned potential PET-OMAD, relaxation, and quasi-harmonic phonons in supercells (2-atom unit cell): 19 s on 4 vCPUs (AMD EPYC).", "The learned potential PET-MAD, relaxation, and quasi-harmonic phonons in supercells (2-atom unit cell): 30 s on 4 vCPUs (AMD EPYC).", "The learned potential PET-OMat, relaxation, and quasi-harmonic phonons in supercells (2-atom unit cell): 20 s on 4 vCPUs (AMD EPYC).", "Together these used 33 vCPU-minutes."]}}